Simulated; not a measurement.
{"formula": "Tl3BeCl5", "space_group": "I4/mcm", "property": "refractive index and optical absorption", "method": {"name": "r²SCAN+rVV10 by independent particles, moved to HSE06's gap, without excitons, local fields, phonons or spin–orbit coupling", "program": "dft", "known_error": "In our tests on 54 crystals with direct gaps over 1.2 eV, it missed the refractive index measured below the gap by 3% on average, while Abbe numbers were about a quarter too high, and absorption near the edge was often only half the measured."}, "notes": ["If p, d or f levels of Tl form a band edge, spin–orbit coupling mixes them, which can brighten a weak or forbidden transition, though not one that parity forbids, and can shrink the spread between polarisations.", "The onsets share the error of HSE06's gap. In our tests on ten halides of Tl or Pb, HSE06 without spin–orbit coupling missed the measured gap by 0.3 eV on average, either way.", "In our tests on five halides of Tl or Pb, HSE06's gap with the coupling was 0.4 to 1.0 eV narrower than the measured one.", "Coordinates of k are in the reciprocal axes of the conventional cell.", "The remaining notes are on the crystal's structure and ground state.", "Without spin–orbit coupling, the gap in r²SCAN+rVV10 of a halide of Tl or Pb is typically about 10% too narrow.", "With spin–orbit coupling a gap in r²SCAN+rVV10 is usually too narrow, so it needn't be nearer the real one than the gap without."], "caution": "Some of these results are doubtful; see the notes after them.", "structure": {"cell": {"a": 8.385, "c": 13.364}, "sites": [["Tl", "4a", 0, 0, 0.25], ["Tl", "8h", 0.1619, 0.6619, 0], ["Be", "4b", 0, 0.5, 0.25], ["Cl", "4c", 0, 0, 0], ["Cl", "16l", 0.1387, 0.6387, 0.3386]], "relaxed_in": "r²SCAN+rVV10", "starting_structure": "a calculated one from the Alexandria database"}, "values": {"refractive_index_at_long_wavelengths": 2.02, "electronic_permittivity": 4.08, "refractive_index_at_589_nm": 2.08, "refractive_index_at_589_nm_by_polarisation": {"across c": 2.09, "along c": 2.06}, "birefringence_at_long_wavelengths": 0.024, "birefringence_at_589_nm": 0.028, "abbe_number": 24, "onset_of_direct_absorption_at_1_per_μm_eV": 4.65, "onset_above_band_gap_eV": 0.2, "onset_of_direct_absorption_at_10_per_μm_eV": 5.05, "direct_absorption_at_589_nm_per_μm": 0, "efficiency_of_an_ideal_solar_cell_0.5_μm_thick_by_direct_absorption_percent": 0.0}, "ground_state": {"method": "r²SCAN+rVV10", "program": "dft", "energy_above_hull_meV_per_atom": 0, "magnetic_order": "none"}, "notes_on_the_results": {"notes": ["Every transition is moved up by 0.59 eV, which makes the least direct gap 4.52 eV, as in HSE06. The band gap in HSE06 is 4.45 eV, and without phonons nothing is absorbed between the two.", "The transition across r²SCAN+rVV10's least direct gap, at the zone-boundary point k = (0.5, 0.5, 0), is weak: its Kane energy 2|p|²/m is 0.43 eV, as a mean over polarisations (0.00 across c and 1.3 along c). The first transition at that point whose mean Kane energy is 1 eV or more lies 0.60 eV higher.", "Some polarisation reaches 1 per μm at 4.54 eV, and at 4.81 eV all of them do, a spread of 0.27 eV. By axis, it is first reached at 4.81 eV across c and 4.54 eV along c.", "Up to 12 eV, the mean ε₂, smoothed by 0.1 eV, has peaks of 7.6 at 6.8 eV and 3.2 at 11.5 eV.", "Spin–orbit coupling, which is left out, narrows the least direct gap by 0.26 eV, and may move the onsets by as much."]}, "run_times": {"this_property": ["HSE06 single point with band energies (18 atoms, 16 k-points, bands at 4 k-points): 15 s on 16 vCPUs (AMD EPYC).", "r²SCAN+rVV10 single point with independent-particle optics (18 atoms, 75 k-points, 161 bands, k·p interpolation between the k-points): 96 s on 4 vCPUs (Intel Xeon).", "r²SCAN+rVV10 single point with independent-particle optics (18 atoms, 75 k-points, 1 k-point for the optics, 43 empty bands): 54 s on 4 vCPUs (Intel Xeon).", "Together these used 14 vCPU-minutes."]}}